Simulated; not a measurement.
{"formula": "La2PtAl6", "space_group": "P-3m1", "property": "relaxed structure and formation energy", "method": {"name": "r²SCAN", "program": "dft", "known_error": "On alloys and other crystals with few anions or none in our tests, it missed measured formation enthalpies by 0.05 eV per atom and volumes by 1.5% on average. Its competing phases and elements may have used any of our builds. Put on one zero, their energies agreed within 0.13 meV per atom in nine of ten, but about one magnetic run in fifty ended in another state."}, "notes": ["A learned potential took the relaxation's first steps, and DFT finished it. No distortion of lower symmetry was looked for, except any that an order of spins or orbitals brings, so the crystal may be unstable against one.", "The values with spin–orbit coupling rest on a further run, with no atom moved. All the others leave it out.", "The hull is built from a list of measured and predicted phases of these elements, in the same method. Most of those were relaxed by a learned potential and then loosely by DFT, which in a few left the potential's cell as it was.", "In our tests the cohesive energies of 22 transition metals missed by 0.4 eV per atom on average, and a compound carries its elements' errors in proportion.", "The states at the Fermi level are averaged over about 0.1 eV.", "The formation energy is relative to double hcp La, fcc Pt and fcc Al.", "Our list of phases has no other structure of this formula, so none was compared."], "structure": {"cell": {"a": 6.112, "c": 5.732}, "sites": [["La", "2d", "1/3", "2/3", 0.1792], ["Pt", "1a", 0, 0, 0], ["Al", "6i", 0.169, 0.831, 0.6825]], "relaxed_in": "r²SCAN", "before_relaxation": {"source": "a calculated one from the Alexandria database", "space_group": "P-3m1", "cell": {"a": 6.128, "c": 5.724}, "sites": [["La", "2d", "1/3", "2/3", 0.1782], ["Pt", "1a", 0, 0, 0], ["Al", "6i", 0.171, 0.829, 0.6831]]}}, "values": {"formation_energy_eV_per_atom": -0.624, "energy_above_hull_meV_per_atom": 106, "cohesive_energy_eV_per_atom": 4.52, "band_gap_eV": 0.0, "states_at_fermi_level_per_eV_per_atom": 0.53, "unenhanced_sommerfeld_coefficient_mJ_per_K2_per_mol_of_atoms": 1.25, "density_g_per_cm3": 5.68, "volume_Å3_per_atom": 20.61, "magnetic_order": "none", "formation_energy_with_spin_orbit_eV_per_atom": -0.621, "band_gap_with_spin_orbit_eV": 0.0, "states_at_fermi_level_with_spin_orbit_per_eV_per_atom": 0.52, "dimensions_of_bonding": 3, "is_polar": false, "nearest_neighbours_Å": {"Pt–Al": 2.55, "La–Al": 3.16}, "neighbours": {"La": "12 Al (6 at 3.16, 3 at 3.34 and 3 at 3.37 Å)", "Pt": "6 Al at 2.55 Å", "Al": "1 Pt at 2.55 Å, 6 Al (2 at 2.75, 2 at 3.01 and 2 at 3.10 Å) and 4 La (2 at 3.16, 1 at 3.34 and 1 at 3.37 Å)"}, "shortest_distances_of_other_pairs_Å": {"La–Pt": 3.68}, "lowest_mixture_of_other_formulas": [{"formula": "La4Pt9Al24", "space_group": "P-1", "share_of_atoms": 0.457, "formation_energy_eV_per_atom": -0.968, "structure_is_by_analogy": true}, {"formula": "LaAl2", "space_group": "Fd-3m", "share_of_atoms": 0.444, "formation_energy_eV_per_atom": -0.541, "structure_is_from": "the Materials Project"}, {"formula": "LaAl3", "space_group": "P6_3/mmc", "share_of_atoms": 0.099, "formation_energy_eV_per_atom": -0.481, "structure_is_from": "the Materials Project"}], "energy_above_that_mixture_meV_per_atom": 106}, "notes_on_the_results": {"notes": ["No lower state came from starting with parallel or opposed spins."]}, "run_times": {"relaxation_and_ground_state": ["The learned potential PET-MAD, first guess at the structure, which DFT may not use (9 atoms): 15 s on 4 vCPUs (AMD EPYC).", "r²SCAN single point, 8 runs (9 atoms): from 6 s (4×4×4 k-mesh, spin-polarised) to 32 s (576 k-points) on 4 vCPUs, summing to 99 s.", "r²SCAN single point, 4 runs (18 atoms, spin-polarised, light settings): from 12 s to 23 s (both of those: 108 k-points) on 16 vCPUs (Intel Xeon), summing to 68 s.", "r²SCAN relaxation (9 atoms, 180 k-points, 7 steps): 10 s on 4 vCPUs (AMD EPYC).", "r²SCAN single point with band energies (9 atoms, 336 k-points, bands at 188 k-points): 14 s on 16 vCPUs (Intel Xeon).", "r²SCAN single point with density of states (9 atoms, 5×5×5 k-mesh, 10×10×10 k-mesh for the density of states): 20 s on 4 vCPUs (Intel Xeon).", "r²SCAN+SOC single point with density of states (9 atoms, 5×5×5 k-mesh, 10×10×10 k-mesh for the density of states): 32 s on 16 vCPUs (Intel Xeon).", "Together these used 40 vCPU-minutes."]}}